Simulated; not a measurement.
{"formula": "EuV2PoO8", "space_group": "I-4m2", "property": "relaxed structure and formation energy", "method": {"name": "r²SCAN", "program": "our DFT code", "known_error": "On oxides and halides in our tests, it missed measured formation enthalpies by 0.07 eV per atom and volumes by 1% on average."}, "notes": ["One compound that might be among its lowest competing phases, V₂Po₄O₉ (structure by analogy, space group Pnma, with 120 atoms in its primitive cell), went uncalculated, so the energy above the hull may be too low.", "DFT took every step of the relaxation. No distortion of lower symmetry was looked for, except any that an order of spins or orbitals brings, so the crystal may be unstable against one.", "The values with spin–orbit coupling rest on a further run, with no atom moved and the spins started along c. All the others leave it out. In our tests on six compounds, our DFT code and VASP differed by 0.01 eV per atom on average in the coupling's effect on the formation energy.", "The hull is built from a list of measured and predicted phases of these elements, in the same method. Most of those were relaxed by a learned potential and then loosely by DFT, which in a few left the potential's cell as it was.", "In our tests the cohesive energies of 22 transition metals missed by 0.4 eV per atom on average, and a compound carries its elements' errors in proportion.", "Without spin–orbit coupling, which lowers free atoms of Tl, Pb, Bi and Po, the cohesive energy is too high.", "The density takes Po's mass number as 209.", "A label such as V1 counts that element's sites, in the structure's order.", "Our list of phases has no other structure of this formula, so none was compared.", "Nearly all the compounds of Po from which the hull is built are copies of like elements' compounds, so a missing competing phase is likelier than usual.", "r²SCAN puts Eu's filled 4f levels too high, which narrows the gap of a compound of divalent Eu or closes it, and its volume can be 5% too small. It also binds trivalent Eu too weakly, by about 0.6 eV for each Eu atom beyond its usual error, in our test against measurement.", "Polonium has no stable isotope, so this crystal is radioactive.", "Beside the open 4f shell of trivalent Ce, Eu or Yb, the gap in r²SCAN usually opens at the 4f levels, and was 4 to 8 times too narrow in our tests on five oxides.", "With spin–orbit coupling a gap in r²SCAN is usually too narrow, so it needn't be nearer the real one than the gap without.", "r²SCAN can choose the wrong magnetic order, or give one to a crystal that really has none."], "caution": "Some of these results are doubtful; see the notes after them.", "structure": {"cell": {"a": 7.253, "c": 6.347}, "sites": [["Eu", "2a", 0, 0, 0], ["V", "2b", 0, 0, 0.5], ["V", "2c", 0, 0.5, 0.25], ["Po", "2d", 0, 0.5, 0.75], ["O", "8i", 0.1882, 0, 0.3337], ["O", "8i", 0.3234, 0, 0.9312]], "relaxed_in": "r²SCAN", "before_relaxation": {"source": "a guess, made by putting other elements into another crystal's structure, with its cell estimated from like compounds, by learned potentials and a fit to DFT's volumes", "space_group": "I-4m2", "cell": {"a": 7.293, "c": 6.391}, "sites": [["Eu", "2a", 0, 0, 0], ["V", "2b", 0, 0, 0.5], ["V", "2c", 0, 0.5, 0.25], ["Po", "2d", 0, 0.5, 0.75], ["O", "8i", 0.1828, 0, 0.3318], ["O", "8i", 0.3206, 0, 0.9227]]}}, "values": {"formation_energy_eV_per_atom": -2.423, "energy_above_hull_meV_per_atom": 11, "cohesive_energy_eV_per_atom": 5.46, "band_gap_eV": 0.11, "gap_is_direct": false, "least_direct_gap_eV": 0.16, "density_g_per_cm3": 5.88, "volume_Å3_per_atom": 13.91, "magnetic_order": "ferromagnetic", "kind_of_order_is_decided_in_this_method": true, "net_moment_μB_per_formula_unit": 7.0, "formation_energy_with_spin_orbit_eV_per_atom": -2.376, "band_gap_with_spin_orbit_eV": 0.0, "dimensions_of_bonding": 3, "is_polar": false, "nearest_neighbours_Å": {"V–O": 1.72, "Po–O": 2.32, "Eu–O": 2.39}, "neighbours": {"Eu": "8 O (4 at 2.39 and 4 at 2.52 Å)", "V1": "4 O at 1.73 Å [VO₄ tetrahedron, angles 105 to 112°]", "V2": "4 O at 1.72 Å [VO₄ tetrahedron, angles 96 to 117°]", "Po": "8 O (4 at 2.32 and 4 at 2.39 Å) [distorted PoO₈ triangular dodecahedron]", "O1": "1 V at 1.73 Å, 1 Po at 2.32 Å and 1 Eu at 2.52 Å", "O2": "1 V at 1.72 Å, 1 Eu at 2.39 Å and 1 Po at 2.39 Å"}, "shortest_distances_of_other_pairs_Å": {"Eu–V": 3.17, "V–Po": 3.17, "Eu–Po": 3.96, "V–V": 3.96}, "lowest_mixture_of_other_formulas": [{"formula": "EuVO4", "space_group": "I4_1/amd", "share_of_atoms": 0.5, "formation_energy_eV_per_atom": -2.981, "structure_is_from": "the Materials Project"}, {"formula": "VPoO4", "space_group": "P2_1/c", "share_of_atoms": 0.5, "formation_energy_eV_per_atom": -1.886, "structure_is_by_analogy": true}], "energy_above_that_mixture_meV_per_atom": 11}, "notes_on_the_results": {"notes": ["Through its 8 O, Eu shares edges with 2 V and 4 Po, and corners with 4 V. Through its 4 O, V1 shares edges with 2 Eu, and corners with 4 Po. Through its 4 O, V2 shares edges with 2 Po, and corners with 4 Eu. Through its 8 O, Po shares edges with 4 Eu and 2 V, and corners with 4 V.", "The formation energy is relative to distorted bcc Eu (antiferromagnetic in r²SCAN), bcc V, simple cubic Po and O₂ molecules.", "The relaxed crystal is itself among the listed phases, one built by analogy with a form of CaCeV₂O₈.", "Its Eu has a moment of about 6 μB, which marks it as trivalent, or nearly so. The real trivalent ion has no moment in its ground state, since its orbital moment, which is left out here, cancels its spin. r²SCAN also puts its one empty majority-spin 4f level at or just above the Fermi level, which closes any real gap or makes it far too narrow.", "The band gap is indirect, from the zone-boundary point k = (0.5, 0.5, 0) to a point near k = (0, 0, 0.53). Both edges of the gap belong to the majority spin. The least direct gap within one spin lies at a point near k = (0, 0, 0.5). Here k is in the reciprocal axes of the conventional cell.", "With spin–orbit coupling it has no gap, as the valence and conduction bands, of both spins together, touch."]}, "run_times": {"relaxation_and_ground_state": ["Our DFT code, r²SCAN single point, 6 runs (spin-polarised): from 48 s (12 atoms, 5×5×5 k-mesh, light settings) to 3.5 min (24 atoms, 54 k-points, light settings) on 4 vCPUs (Intel Xeon), summing to 9.6 min.", "Our DFT code, r²SCAN single point, 7 runs (spin-polarised): from 63 s (12 atoms, 8×8×8 k-mesh) to 9.0 min (48 atoms, 128 k-points) on 16 vCPUs (Intel Xeon), summing to 21 min.", "Our DFT code, r²SCAN relaxation, 3 runs (spin-polarised): from 2.0 min (24 atoms, 108 k-points, 4 steps) to 18 min (48 atoms, 32 k-points, 5 steps) on 16 vCPUs (Intel Xeon), summing to 22 min.", "Our DFT code, r²SCAN single point with band energies, 2 runs (12 atoms, 8×8×8 k-mesh, spin-polarised): 62 s (bands at 33 k-points) and 68 s (bands at 97 k-points) on 16 vCPUs (Intel Xeon).", "Our DFT code, r²SCAN single point with band energies (12 atoms, 4×4×4 k-mesh, bands at 16 k-points, spin-polarised): 42 s on 4 vCPUs (Intel Xeon).", "Our DFT code, r²SCAN+SOC single point with band energies (12 atoms, 4×4×4 k-mesh, bands at 16 k-points): 74 s on 16 vCPUs (Intel Xeon).", "Together these used 13 vCPU-hours."]}}